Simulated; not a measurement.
{"material": "amorphous In₇₅Si₂₅ oxide", "family": "amorphous oxide semiconductors", "design": {"base": "In", "second": "Si", "second_percent": 25, "third": null, "third_percent": 0, "fourth": null, "fourth_percent": 0}, "nominal_atomic_percent": {"In": 28.57, "O": 61.9, "Si": 9.52}, "method": "One cell of this glass, which learned potentials quenched from the melt and DFT then relaxed. One cell's values scatter about the glass's. Springs kept the hot anions from pairing. So fast a quench leaves more disorder than a real glass has, and the composition may really crystallise or unmix. VASP then calculated the cells in r²SCAN+rVV10 at one k-point, without spin. A cell counts as relaxed if no force is over 0.15 eV/Å. A learned potential proposes how the ions follow a strain or a field, and directions in which it slides are pinned. That can leave one cell's modulus a fifth too high. The moduli are Voigt's averages, an upper bound. Neighbours are counted within 1.32 times the cation's usual distance to its three nearest anions, and their means are over the cations. The mean bond length averages each kind of bond's median. The formation energy is from the elements' crystals and molecules, whose runs had their own cutoff and k-meshes, with no correction. The electrons' responses are plain r²SCAN's. The spectrum is of independent electrons on a finer mesh, with the empty bands raised by HSE06's shift. Tauc's line is fitted where α is 30,000 to 200,000 per cm, and no gap is given where it ends well below the cells' lowest transitions. The index is at 633 nm, from ε∞ in a finite field, with that spectrum's dispersion.", "check_against_measurements": {"summary": "Against measurements on dense films and bulk glasses of oxides and oxynitrides, this method's mean error, and its root-mean-square error in a change, were: density 1% low and 5% (45 cases); Young's modulus 18% low and 21% (29 cases); index 1% high and 3% (34 cases); dielectric constant κ 3% low and 37% (76 cases); Tauc gap 13% low and 23% (31 cases, and 1 with no value). Over amorphous materials of all sorts, they were 1% high and 2% for 50 bond lengths, and 1% high and 13% for 53 coordination numbers. No formation energy or thermal conductivity was compared.", "properties": {"density": {"bar": "met", "least_change_taken_as_resolved": "12%"}, "Young's modulus": {"bar": "missed, with an error in a change of 21% (23% among films), against a bar of 11% and 64% for predicting no change", "least_change_taken_as_resolved": "26%"}, "refractive index": {"bar": "missed, with an error in a change of 4.1% among films, against a bar of 3.5% and 19% for predicting no change", "least_change_taken_as_resolved": "7%"}, "dielectric constant κ": {"bar": "missed, with an error in a change of 37% (45% among films), against a bar of 15% and 90% for predicting no change", "least_change_taken_as_resolved": "57%"}, "mean bond length": {"bar": "missed, with an error in a change of 2.7% among films, against a bar of 2% and 22% for predicting no change", "least_change_taken_as_resolved": "4%"}, "mean coordination number": {"bar": "missed, with an error in a change of 13% (15% among films), against a bar of 10% and 69% for predicting no change", "least_change_taken_as_resolved": "17%"}}}, "atoms_in_the_cell": {"In": 28, "O": 62, "Si": 10}, "density_g_per_cm3": 5.929, "youngs_modulus_gpa": 117.878, "mean_coordination": 5.5, "mean_bond_length_angstrom": 2.069, "formation_energy_ev_per_atom": -2.148, "bulk_modulus_gpa": 114.192, "shear_modulus_gpa": 44.383, "failures": [], "structure_from_the_learned_potential": {"cubic_cell_side_angstrom": 10.813, "positions_angstrom": {"In": [[7.822, 0.56, 2.864], [8.634, 7.104, 2.935], [2.689, 2.887, 9.178], [10.136, 9.803, 4.732], [2.605, 4.783, 6.627], [8.057, 1.962, 5.668], [9.479, 5.669, 5.558], [7.33, 9.957, 10.062], [10.807, 4.787, 8.646], [5.707, 2.522, 8.489], [1.381, 7.222, 4.952], [0.621, 5.722, 1.398], [8.359, 3.576, 0.23], [5.622, 6.307, 5.198], [6.878, 4.038, 3.059], [4.347, 0.31, 2.451], [4.635, 2.649, 5.472], [10.811, 8.902, 8.346], [1.919, 2.407, 1.922], [3.491, 5.293, 3.191], [0.646, 2.446, 5.67], [2.223, 8.482, 1.866], [5.295, 10.095, 5.996], [5.632, 7.562, 8.652], [5.948, 6.457, 0.954], [9.826, 9.544, 1.12], [9.084, 6.88, 10.238], [1.764, 0.112, 10.153]], "O": [[1.521, 2.078, 10.734], [4.497, 3.099, 10.246], [9.994, 4.948, 10.638], [6.287, 5.991, 7.281], [2.064, 9.136, 9.017], [3.488, 0.726, 8.873], [4.142, 2.334, 2.042], [3.726, 0.076, 0.455], [10.572, 6.884, 8.774], [2.178, 4.416, 1.826], [4.117, 9.001, 2.431], [4.056, 3.574, 7.568], [7.672, 5.368, 1.555], [9.426, 2.523, 9.519], [7.058, 9.0, 7.892], [3.685, 10.77, 4.841], [9.028, 9.342, 3.032], [5.135, 4.377, 4.363], [6.574, 2.752, 1.116], [6.051, 10.268, 3.184], [1.559, 8.491, 6.645], [10.037, 7.502, 4.68], [8.321, 0.352, 8.36], [4.259, 8.677, 7.312], [5.367, 1.242, 6.762], [9.989, 7.365, 1.305], [0.095, 0.282, 8.822], [9.782, 1.852, 6.951], [4.464, 6.447, 10.141], [3.385, 6.224, 5.313], [6.833, 8.102, 2.078], [1.188, 3.351, 7.664], [5.992, 0.881, 9.771], [5.239, 9.344, 9.865], [8.861, 5.157, 7.524], [8.844, 2.954, 2.323], [10.176, 5.146, 3.039], [2.615, 3.202, 5.138], [1.028, 0.41, 5.405], [1.01, 9.84, 0.932], [7.023, 4.206, 9.264], [9.529, 9.405, 6.758], [2.073, 4.867, 9.695], [5.748, 8.389, 4.797], [5.047, 6.799, 3.033], [7.401, 10.64, 5.883], [2.268, 0.61, 2.915], [0.483, 2.688, 3.424], [1.457, 9.229, 3.943], [6.934, 3.43, 6.815], [9.471, 3.582, 4.939], [2.033, 7.038, 0.248], [1.856, 6.757, 2.961], [9.278, 9.024, 9.923], [7.079, 7.265, 10.149], [2.809, 6.784, 8.279], [7.631, 5.824, 4.418], [0.697, 5.547, 6.132], [8.265, 0.128, 0.856], [6.673, 2.159, 4.067], [9.283, 0.878, 4.304], [4.943, 4.685, 1.581]], "Si": [[2.725, 8.354, 7.752], [5.571, 8.501, 3.109], [2.856, 6.277, 9.885], [7.301, 4.74, 7.745], [9.954, 3.564, 3.338], [4.586, 0.042, 9.893], [2.138, 10.68, 4.363], [5.019, 3.189, 0.946], [9.694, 1.326, 8.497], [8.081, 9.997, 7.182]]}}, "structure_relaxed_by_dft": {"cubic_cell_side_angstrom": 10.792, "positions_angstrom": {"In": [[7.813, 0.573, 2.846], [8.62, 7.098, 2.93], [2.682, 2.882, 9.16], [10.114, 9.792, 4.727], [2.608, 4.773, 6.609], [8.038, 1.96, 5.653], [9.45, 5.662, 5.554], [7.309, 9.926, 10.039], [10.779, 4.76, 8.636], [5.697, 2.506, 8.48], [1.37, 7.202, 4.935], [0.625, 5.715, 1.385], [8.338, 3.568, 0.237], [5.608, 6.31, 5.195], [6.856, 4.042, 3.068], [4.346, 0.326, 2.464], [4.638, 2.631, 5.456], [10.791, 8.876, 8.333], [1.915, 2.405, 1.927], [3.487, 5.284, 3.191], [0.649, 2.445, 5.659], [2.223, 8.475, 1.87], [5.297, 10.075, 5.996], [5.608, 7.542, 8.633], [5.936, 6.446, 0.947], [9.8, 9.529, 1.113], [9.07, 6.863, 10.214], [1.756, 0.108, 10.137]], "O": [[1.514, 2.076, 10.719], [4.484, 3.075, 10.234], [9.976, 4.931, 10.624], [6.274, 5.983, 7.271], [2.068, 9.108, 9.004], [3.471, 0.72, 8.852], [4.131, 2.344, 2.066], [3.719, 0.081, 0.467], [10.57, 6.858, 8.755], [2.18, 4.411, 1.818], [4.114, 8.997, 2.436], [4.059, 3.575, 7.558], [7.657, 5.351, 1.549], [9.411, 2.523, 9.502], [7.024, 8.987, 7.863], [3.694, 10.771, 4.833], [9.013, 9.335, 3.025], [5.125, 4.378, 4.372], [6.563, 2.722, 1.119], [6.056, 10.249, 3.164], [1.548, 8.469, 6.626], [10.01, 7.494, 4.678], [8.303, 0.352, 8.34], [4.253, 8.657, 7.283], [5.375, 1.235, 6.763], [9.972, 7.356, 1.3], [0.096, 0.277, 8.802], [9.764, 1.86, 6.933], [4.453, 6.421, 10.12], [3.38, 6.231, 5.308], [6.834, 8.09, 2.059], [1.187, 3.337, 7.646], [5.984, 0.86, 9.747], [5.21, 9.308, 9.852], [8.845, 5.152, 7.523], [8.829, 2.93, 2.31], [10.153, 5.14, 3.019], [2.626, 3.191, 5.115], [1.034, 0.409, 5.417], [1.0, 9.819, 0.93], [7.007, 4.188, 9.255], [9.514, 9.382, 6.747], [2.054, 4.855, 9.683], [5.756, 8.381, 4.786], [5.04, 6.794, 3.021], [7.397, 10.622, 5.853], [2.254, 0.608, 2.914], [0.487, 2.697, 3.43], [1.466, 9.208, 3.941], [6.924, 3.427, 6.8], [9.42, 3.588, 4.921], [2.03, 7.039, 0.245], [1.853, 6.739, 2.952], [9.25, 9.001, 9.896], [7.065, 7.238, 10.114], [2.811, 6.761, 8.25], [7.609, 5.822, 4.411], [0.692, 5.514, 6.098], [8.243, 0.137, 0.841], [6.634, 2.151, 4.061], [9.279, 0.893, 4.288], [4.944, 4.677, 1.58]], "Si": [[2.719, 8.334, 7.728], [5.576, 8.496, 3.098], [2.844, 6.263, 9.862], [7.283, 4.732, 7.736], [9.926, 3.56, 3.33], [4.57, 0.034, 9.877], [2.139, 10.662, 4.365], [5.01, 3.176, 0.954], [9.678, 1.325, 8.476], [8.064, 9.978, 7.162]]}}, "run_times": ["melt and quench on the learned potential PET-MAD-S 1.6 (with VASP's single points, to correct its pressure), 6 runs (97 to 100 atoms): 2,692 to 5,030 s each on 16 vCPUs (AMD EPYC, Intel Xeon).", "r²SCAN+rVV10 relaxation in VASP, 6 runs (97 to 100 atoms): 463 to 1,813 s each on 16 vCPUs (AMD EPYC, Intel Xeon).", "r²SCAN response to a field in VASP, 4 runs (97 to 100 atoms): 1,565 to 2,644 s each on 16 vCPUs (AMD EPYC).", "r²SCAN+rVV10 force constants in VASP, 4 runs (97 to 100 atoms): 561 to 1,087 s each on 16 vCPUs (AMD EPYC, Intel Xeon).", "r²SCAN+rVV10 elastic constants in VASP, 6 runs (97 to 100 atoms): 1,055 to 1,441 s each on 16 vCPUs (AMD EPYC, Intel Xeon).", "HSE06 levels in VASP, 4 runs (97 to 100 atoms): 198 to 372 s each on 16 vCPUs (AMD EPYC).", "r²SCAN optical spectrum in VASP, 4 runs (97 to 100 atoms): 1,198 to 1,576 s each on 16 vCPUs (AMD EPYC)."]}